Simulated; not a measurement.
{"formula": "Pd7ZnP2", "space_group": "I4/mmm", "property": "orbital make-up of the electronic states", "method": {"name": "r²SCAN, with Löwdin's projections of the states", "program": "our DFT code", "known_error": "In our tests on 61 crystals, our DFT code and VASP agreed within 0.05 eV on a centre and 1 point on a share nine times in ten, but another choice of orbitals often changes a share by 10 to 60% of itself, and typically moves a centre by 0.1 eV, or by 0.3 for an early metal's d and 0.7 for a metal's p."}, "notes": ["Our DFT code projects the states on free atoms' orbitals, made orthogonal by Löwdin's method, and our own script averages over energy, so counts and shares are approximate.", "A shell's centre is the mean energy of the middle 80% of its filled states, over all its element's atoms, and its marks are the means around their 10% and 90% points. Its count includes its share of the bonds, so a formally empty shell has one too.", "In our tests against measurement (in arXiv:1505.05245 and arXiv:2007.11150), r²SCAN put the d states of Zn and Cd 1.6 to 3.2 eV too high.", "Energies are from the Fermi level, and states are counted down to −12 eV, or −17 for Zn 3d and P 3p. A shell may have gaps between its marks, so its centre is a mean and needn't be a level. Weight in a distant band can pull a mark far out, and the centre too.", "Densities of states are of both spins, and are converged to about 5%, except beside narrow peaks and in dips. Those at the Fermi level are averaged over about 0.1 eV, so beside a steep edge they take in its tail.", "The rest of the states lies in shells that aren't named, such as most elements' outer s, or in no orbital, as between the atoms. Most metals' empty p shells aren't projected on, so their neighbours' counts and shares take in part of that weight."], "structure": {"cell": {"a": 3.931, "c": 19.288}, "sites": [["Pd", "2a", 0, 0, 0], ["Pd", "4d", 0, 0.5, 0.25], ["Pd", "8g", 0, 0.5, 0.1024], ["Zn", "2b", 0, 0, 0.5], ["P", "4e", 0, 0, 0.1698]], "relaxed_in": "r²SCAN", "starting_structure": "a calculated one from the Alexandria database"}, "values": {"filled_shells": {"Pd 4d": {"electrons_per_atom": 9.2, "centre_eV": -3.35, "lower_mark_eV": -5.7, "upper_mark_eV": -1.5}, "Zn 3d": {"electrons_per_atom": 10.0, "centre_eV": -6.97, "lower_mark_eV": -7.1, "upper_mark_eV": -6.4}, "P 3p": {"electrons_per_atom": 3.5, "centre_eV": -5.47, "lower_mark_eV": -7.2, "upper_mark_eV": -1.0}}, "states_at_the_fermi_level_per_eV_per_atom": 0.36, "mean_states_per_eV_per_atom_in_ranges_from_the_fermi_level": {"−1.5 to 0 eV": 0.56, "−0.3 to 0 eV": 0.4, "0 to 0.3 eV": 0.41, "0 to 1.5 eV": 0.35}, "shares_at_the_fermi_level_percent": {"Pd 4d": 51, "P 3p": 27, "the rest": 22}, "states_at_the_fermi_level_per_eV_per_atom_of_its_element": {"Pd 4d": 0.26, "Zn 3d": 0.009, "P 3p": 0.49}}, "ground_state": {"method": "r²SCAN", "program": "our DFT code", "energy_above_hull_meV_per_atom": 28, "magnetic_order": "none"}, "notes_on_the_results": {"notes": ["Within 1.5 eV of the Fermi level the density of states, per eV and atom and averaged over about 0.1 eV, is highest (0.95) at −1.15 eV. Within 1.5 eV of the Fermi level it is lowest (0.28) at +1.35 eV."]}, "run_times": {"this_property": ["Our DFT code, r²SCAN single point with density of states (10 atoms, 9×9×9 k-mesh, 17×17×17 k-mesh for the density of states): 28 s on 16 vCPUs (AMD EPYC)."]}}